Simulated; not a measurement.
{"formula": "C11H19ClNNbOSi", "space_group": "P-1", "property": "band gap", "method": {"name": "HSE06, without phonons or spin–orbit coupling, but for the values that name the coupling", "program": "dft", "known_error": "In our tests on crystals of molecules or rare-gas atoms, HSE06's gap was 2 to 4.6 eV narrower than our G₀W₀'s and 3.8 narrower than one measured band gap, though 0.3 above one edge of absorption."}, "notes": ["HSE06's band edges were sought on its k-mesh, at points where the ground state's bands lie at or near their edges, and where its own levels pointed to a narrower gap. So a place that symmetry doesn't fix is usually taken from those bands, and is only rough.", "Coordinates of k are in the reciprocal axes of the conventional cell."], "values": {"band_gap_eV": 4.14, "gap_type": "direct", "valence_top_at": "near k = (0.08, 0.52, 0.14)", "conduction_bottom_at": "near k = (0.08, 0.52, 0.14)", "least_direct_gap_eV": 4.14, "band_gap_with_spin_orbit_eV": 4.14}, "structure": {"cell": {"a": 7.224, "b": 8.712, "c": 11.519, "alpha": 77.77, "beta": 80.74, "gamma": 82.35}, "sites": [["N", "2i", 0.1602, 0.2509, 0.2121], ["H", "2i", 0.0263, 0.9804, 0.6029], ["H", "2i", 0.06, 0.1349, 0.039], ["H", "2i", 0.0719, -0.0157, 0.168], ["H", "2i", 0.1039, 0.6091, 0.0248], ["H", "2i", 0.189, 0.2741, 0.8326], ["H", "2i", 0.2282, 0.9778, 0.6702], ["H", "2i", 0.2415, 0.9765, 0.0397], ["H", "2i", 0.2508, 0.9834, 0.5147], ["H", "2i", 0.285, 0.5982, 0.3682], ["H", "2i", 0.3133, 0.3401, 0.9878], ["H", "2i", 0.3221, 0.9611, 0.2959], ["H", "2i", 0.3711, 0.4407, 0.546], ["H", "2i", 0.3979, 0.5317, 0.1502], ["H", "2i", 0.4492, 0.2538, 0.6257], ["H", "2i", 0.4681, 0.2874, 0.4675], ["H", "2i", 0.5023, 0.3043, 0.0743], ["H", "2i", 0.4823, 0.174, 0.9798], ["H", "2i", 0.4881, 0.1028, 0.266], ["H", "2i", 0.5069, 0.9597, 0.1744], ["Nb", "2i", 0.0291, 0.4022, 0.2794], ["Si", "2i", 0.1411, 0.2465, 0.5648], ["C", "2i", 0.0076, 0.6866, 0.3036], ["C", "2i", 0.0491, 0.3127, 0.809], ["C", "2i", 0.1042, 0.6243, 0.1156], ["C", "2i", 0.1558, 0.0556, 0.0941], ["C", "2i", 0.1623, 0.0275, 0.5895], ["C", "2i", 0.1996, 0.62, 0.2963], ["C", "2i", 0.2595, 0.5834, 0.1812], ["C", "2i", 0.2815, 0.1489, 0.1427], ["C", "2i", 0.3791, 0.3141, 0.5486], ["C", "2i", 0.402, 0.2482, 0.0398], ["C", "2i", 0.4079, 0.0359, 0.2251], ["O", "2i", 0.0338, 0.3292, 0.4481], ["Cl", "2i", 0.2816, 0.6175, 0.7587]], "relaxed_in": "r²SCAN+rVV10", "starting_structure": "a measured one from the Crystallography Open Database"}, "ground_state": {"method": "r²SCAN+rVV10", "program": "dft", "energy_above_hull_meV_per_atom": 133, "band_gap_eV": 3.24, "magnetic_order": "none"}, "notes_on_the_results": {"notes": ["The conduction bands are as low at the zone-boundary point k = (0, 0.5, 0.5), to within 0.01 eV.", "Spin–orbit coupling doesn't change the gap in r²SCAN on this structure, and so is taken not to change HSE06's.", "The remaining notes are on the crystal's structure and ground state.", "Its volume ends 7% smaller than in the measured structure from which it began. The calculation leaves out thermal and zero-point expansion."]}, "run_times": {"this_property": ["HSE06 single point with band energies (70 atoms, 12 k-points, bands at 7 k-points): 49 s on 32 vCPUs (Intel Xeon).", "r²SCAN single point, 2 runs (70 atoms): 13 s (18 k-points) and 21 s (60 k-points) on 16 vCPUs.", "r²SCAN single point with band energies, 3 runs (70 atoms, 18 k-points): from 21 s (bands at 53 k-points) to 29 s (bands at 95 k-points) on 16 vCPUs (AMD EPYC), summing to 71 s.", "r²SCAN+SOC single point with band energies (70 atoms, 18 k-points, with a search for the band edges over many further k-points): 25 s on 16 vCPUs (AMD EPYC).", "Together these used 61 vCPU-minutes.", "Of these, the runs added for a study of the band edges with spin–orbit coupling (methods run: r²SCAN, r²SCAN+SOC) used 35 vCPU-minutes.", "A calculation may also rest on runs that weren't added for it."]}}